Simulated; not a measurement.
{"formula": "Zn2GeSiAs4", "space_group": "I-4", "property": "Bader charges", "method": {"name": "r²SCAN, with Bader's analysis of the density", "program": "our DFT code", "known_error": "In our tests on over 100 crystals, our DFT code's and VASP's mean charges of an element differed by 0.01 e in the median, and by about 0.3 e at most, in perchlorates, where our DFT code's match a calculation with all the electrons."}, "notes": ["A Bader charge is not an oxidation state: in a salt it's usually smaller, and in an alloy it also counts how the atoms share the space.", "Our own script averages the atoms' charges, and gives any maximum of the density on a bond between two like atoms of a non-metal or metalloid to those atoms."], "structure": {"cell": {"a": 5.64, "c": 11.06}, "sites": [["Zn", "2a", 0, 0, 0], ["Zn", "2c", 0, 0.5, 0.25], ["Ge", "2b", 0, 0, 0.5], ["Si", "2d", 0, 0.5, 0.75], ["As", "8g", 0.2431, 0.256, 0.6276]], "relaxed_in": "r²SCAN", "starting_structure": "a calculated one from the Open Quantum Materials Database"}, "values": {"mean_charges_e": {"Zn": 0.58, "Ge": 0.53, "Si": 1.3, "As": -0.75}, "mean_basin_volumes_Å3": {"Zn": 15.8, "Ge": 19.1, "Si": 13.8, "As": 27.9}}, "ground_state": {"method": "r²SCAN", "program": "our DFT code", "energy_above_hull_meV_per_atom": 0, "magnetic_order": "none"}, "notes_on_the_results": {"notes": ["The remaining notes are on the crystal's structure and ground state.", "At its size, the gap in r²SCAN is typically 20 to 40% too narrow, by our tests, and can be under half the real one."]}, "run_times": {"this_property": ["Our DFT code, r²SCAN single point with Bader charges (8 atoms, 245 k-points): 15 s on 4 vCPUs (AMD EPYC)."]}}